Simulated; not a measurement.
{"formula": "SrCl2F2", "space_group": "C2/m", "property": "refractive index and optical absorption", "method": {"name": "r²SCAN by independent particles, moved to HSE06's gap, without excitons, local fields, phonons or spin–orbit coupling", "program": "dft", "known_error": "In our tests on 54 crystals with direct gaps over 1.2 eV, it missed the refractive index measured below the gap by 3% on average, while Abbe numbers were about a quarter too high, and absorption near the edge was often only half the measured."}, "notes": ["Local fields, which are strong in a molecule or a molecular ion, would lower the index most along its bonds, and can halve the birefringence.", "The onsets rest on HSE06's gap, which is too narrow in such halides, and leave out excitons, which lower a real edge and so take back part of that error. In our tests on five, that gap lay from 1.5 eV under the measured edge of absorption to 0.3 above it.", "Coordinates of k are in the reciprocal axes of the conventional cell.", "The remaining notes are on the crystal's structure and ground state.", "The gap of a halide in r²SCAN is typically 25 to 35% too narrow, by our tests."], "structure": {"cell": {"a": 6.932, "b": 3.979, "c": 8.14, "beta": 99.75}, "sites": [["Sr", "2a", 0, 0, 0], ["Cl", "4i", 0.0942, 0, 0.6095], ["F", "4i", 0.3132, 0, 0.8948]], "relaxed_in": "r²SCAN", "starting_structure": "a calculated one from the Alexandria database"}, "values": {"refractive_index_at_long_wavelengths": 1.61, "electronic_permittivity": 2.6, "refractive_index_at_589_nm": 1.64, "refractive_index_at_589_nm_by_polarisation": {"along b": 1.48, "at 28° from a": 1.49, "at 38° from c": 1.89}, "birefringence_at_long_wavelengths": 0.376, "birefringence_at_589_nm": 0.412, "abbe_number": 38, "onset_of_direct_absorption_at_1_per_μm_eV": 5.03, "onset_above_band_gap_eV": 0.53, "onset_of_direct_absorption_at_10_per_μm_eV": 6.19, "direct_absorption_at_589_nm_per_μm": 0, "efficiency_of_an_ideal_solar_cell_0.5_μm_thick_by_direct_absorption_percent": 0.0}, "ground_state": {"method": "r²SCAN", "program": "dft", "energy_above_hull_meV_per_atom": 100, "magnetic_order": "none"}, "notes_on_the_results": {"notes": ["Every transition is moved up by 1.26 eV, which makes the least direct gap 4.57 eV, as in HSE06. The band gap in HSE06 is 4.50 eV, and without phonons nothing is absorbed between the two.", "The transition across r²SCAN's least direct gap, at the zone-boundary point k = (0, 0, 0.5), is forbidden or nearly so: its Kane energy 2|p|²/m is under 0.01 eV. The first transition at that point whose mean Kane energy is 1 eV or more lies 1.61 eV higher.", "Direct absorption that is under 1 per μm, but can still matter in a thick piece, begins at the least direct gap of 4.57 eV.", "The polarisations' onsets lie close together: their spread, from where one reaches 1 per μm to where all do, is 0.07 eV.", "Up to 12 eV, the mean ε₂, smoothed by 0.1 eV, has peaks of 0.13 at 5.1 eV, 8.0 at 6.4 eV, 1.1 at 7.2 eV and 6.8 at 10.0 eV."]}, "run_times": {"this_property": ["HSE06 single point with band energies (5 atoms, 50 k-points, bands at 7 k-points): 11 s on 16 vCPUs (Intel Xeon).", "r²SCAN single point with independent-particle optics (5 atoms, 147 k-points, 46 bands, k·p interpolation between the k-points): 30 s on 4 vCPUs (Intel Xeon).", "r²SCAN single point with independent-particle optics (5 atoms, 147 k-points, 1 k-point for the optics, 16 empty bands): 11 s on 4 vCPUs (Intel Xeon).", "Together these used 5.7 vCPU-minutes."]}}